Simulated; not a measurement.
{"formula": "Mg2NiIr5B2", "space_group": "P4/mbm", "property": "barrier to an atom's migration", "of": {"atom": "Ir", "mechanism": "interstitial", "path": "the easiest"}, "method": {"name": "a search for hops in the learned potential PET-OMat, which gave no path to be calculated in r²SCAN", "program": "UPET 0.3.1 and ASE 3.30", "known_error": "For self-interstitials in our tests, plain r²SCAN was within 0.06 eV of the measured barrier in four pure metals, and 0.8 eV above it in platinum."}, "notes": ["The search ran in the learned potential PET-OMat, in a supercell of 120 atoms that repeats every 8.7 Å, with the crystal's lattice held. The interstitial and its saddles were then relaxed again in a cell of 240 atoms (15.8 Å), whose energies are given.", "Within one search, any second potential only recalculates the energies, with no atom moved, and its figures aren't given here.", "The values leave out spin–orbit coupling.", "The remaining notes are on the crystal's structure and ground state.", "r²SCAN can give a metal moments that are too large, or that the real one lacks, and can choose the wrong order."], "caution": "The crystal's structure or ground state is in some doubt; see the notes after the results.", "structure": {"cell": {"a": 9.326, "c": 2.904}, "sites": [["Mg", "4g", 0.1765, 0.6765, 0], ["Ni", "2a", 0, 0, 0], ["Ir", "2c", 0, 0.5, 0.5], ["Ir", "8j", 0.071, 0.2128, 0.5], ["B", "4g", 0.3729, 0.8729, 0]], "relaxed_in": "r²SCAN", "starting_structure": "a calculated one from the Materials Project"}, "values": {"barrier_eV": null}, "ground_state": {"method": "r²SCAN", "program": "dft", "energy_above_hull_meV_per_atom": 0, "magnetic_order": "antiferromagnetic", "kind_of_order_is_decided_in_this_method": false}, "notes_on_the_results": {"notes": ["No barrier is given, since in the learned potential PET-OMat the extra Ir takes a site of Ni and pushes that atom out, which would then move on in its place.", "The interstitial can rest in several forms. Form A is at (0.00, 0.00, 0.00), with 3 Ni at 2.41 to 2.78 Å and 8 Ir at 2.59 to 2.70 Å (2 atoms of Mg and Ni have moved up to 2.4 Å). Form B, which is 1.23 eV higher, is at (0.24, 0.08, 0.00), with 1 B at 2.21 Å, 1 Mg at 2.32 Å, 1 Ni at 2.44 Å and 6 Ir at 2.47 to 2.80 Å (1 atom of Mg has moved 1.2 Å). Form C, which is 2.79 eV higher, is a pair of Ir atoms 2.39 Å apart that share one Ir2 site.", "Energies are counted from the interstitial's lowest form. The interstitial's lowest hops are one from form B to form B, in which 2 atoms move, but not in step, by 2.06 and 2.06 Å, with its saddle at 2.55 eV; one from form B to form C, in which 2 atoms move together, by 1.62 and 0.96 Å, at 2.81 eV; one from form B to form C, in which 2 atoms move together, by 1.53 and 1.44 Å, at 2.82 eV; one from form A to form B, of 2.38 Å in the ab plane, at 3.05 eV in the smaller cell; one from form C to form C, in which 3 atoms move together, by 1.71, 0.96 and 0.96 Å, at 3.76 eV. A saddle that is given only for the smaller cell couldn't be followed into the larger. Of 12 candidate hops, 9 were followed to a saddle. The search dropped 3 of the 12 beforehand, for lying over about 5 eV halfway or for sliding to another resting place.", "As the potential relaxes them, without DFT, the hops that it followed to a saddle cross the crystal along c at 2.55 eV, which fails a check and may be far off. That figure doesn't count as a value. Every barrier, place, length and energy here, but the perfect crystal's, comes from structures that the learned potential relaxed and DFT didn't.", "The remaining notes are on the crystal's structure and ground state.", "The magnetic order is undecided, since the lowest states are too close to rank with confidence."]}, "run_times": {"this_property": ["The learned potential PET-OMat, relaxations and nudged elastic bands for an interstitial's hops, then single points of the smaller cell in MACE-MPA-0 (121 atoms, at least 9 paths, minima and saddles relaxed again with 241 atoms): 65 min on 16 vCPUs (Intel Xeon)."]}}